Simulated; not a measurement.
{"formula": "Ca4Bi6O13", "space_group": "Amm2", "property": "surface energy and band edges", "of": {"face": "(0 1 0)", "termination": "half a plane of Bi2O, with 2 O at 1.56 Å beneath it as cut"}, "method": {"name": "r²SCAN on a slab", "program": "dft"}, "notes": ["The cut leaves half of one plane on each side, and a face that ends in a whole plane can have very different values.", "The cut breaks 4.7 Bi–O (2.08 Å) bonds per nm², besides 2.3 Bi–O (2.99 Å) contacts, for the two new faces together.", "The slab is bare and stoichiometric. A learned potential (PET-OMat) chose its cut and starting positions, from which r²SCAN relaxed it.", "The values leave out spin–orbit coupling.", "The remaining notes are on the crystal's structure and ground state.", "With spin–orbit coupling a gap in r²SCAN is usually too narrow, so it needn't be nearer the real one than the gap without."], "caution": "Some of these results are doubtful; see the notes after them.", "structure": {"cell": {"a": 7.229, "b": 17.476, "c": 5.935}, "sites": [["Ca", "8f", 0.2469, 0.2147, 0], ["Bi", "4c", 0.2722, 0, 0.0705], ["Bi", "4d", 0, 0.1118, 0.5495], ["Bi", "4e", 0.5, 0.1137, 0.5578], ["O", "2a", 0, 0, 0.1677], ["O", "4d", 0, 0.217, 0.7157], ["O", "4e", 0.5, 0.2203, 0.7059], ["O", "8f", 0.2432, 0.1536, 0.3559], ["O", "8f", 0.267, 0.0895, 0.84]], "relaxed_in": "r²SCAN", "starting_structure": "a calculated one from the Alexandria database", "slab": {"atoms": 92, "thickness_A": 17.5, "surface_cell": {"a": 5.93, "b": 14.46, "gamma": 90.0}}}, "values": {"surface_energy_J_per_m2": null, "ionisation_energy_eV": null, "electron_affinity_eV": null}, "ground_state": {"method": "r²SCAN", "program": "dft", "energy_above_hull_meV_per_atom": 4, "magnetic_order": "none"}, "notes_on_the_results": {"notes": ["More than 3.5 Å below the face, neighbouring atoms move 0.6 Å against each other as the slab relaxes, so it may no longer be a piece of this crystal. So its figures are unreliable, and none is given as a value.", "The remaining notes are on the crystal's structure and ground state.", "Without spin–orbit coupling, a wide gap in r²SCAN of an oxide of Bi is typically within about 10% of the measured edge of absorption."], "on_the_method": {"known_error": "None applies, since it gives no value."}}, "run_times": {"this_property": ["The learned potential PET-OMat, first guess at the structure, which DFT may not use (23 atoms): 9 s on 4 vCPUs (AMD EPYC).", "The learned potential PET-OMat, screening and relaxations of candidate slabs, 4 runs: from 1.8 min (at most 128 atoms, 1 face) to 5.2 min (at most 128 atoms, 13 faces) on 16 vCPUs, summing to 13 min.", "r²SCAN relaxation in a fixed cell, 5 runs (cell with vacuum): from 33 s (46 atoms, 9 k-points, 8 steps) to 60 s (69 atoms, 9 k-points, 9 steps) on 16 vCPUs (AMD EPYC), summing to 3.9 min.", "r²SCAN single point, 7 runs: from 17 s (46 atoms, 24 k-points) to 53 s (69 atoms, 16 k-points, cell with vacuum) on 16 vCPUs (AMD EPYC), summing to 3.7 min.", "r²SCAN single point, 2 runs (23 atoms): 31 s (4×4×4 k-mesh) and 32 s (40 k-points) on 4 vCPUs (AMD EPYC).", "r²SCAN single point with band energies, 2 runs (69 atoms, bands at 18 k-points, cell with vacuum): 99 s (16 k-points) and 1.9 min (8 k-points) on 16 vCPUs (AMD EPYC).", "r²SCAN single point with band energies, 2 runs (23 atoms, 36 k-points, bands at 1 k-point): 21 to 22 s each on 4 vCPUs (AMD EPYC).", "HSE06 single point with band energies (23 atoms, 36 k-points, bands at 3 k-points): 49 s on 16 vCPUs (AMD EPYC).", "HSE06 single point (46 atoms, 9 k-points, cell with vacuum): 2.1 min on 16 vCPUs (AMD EPYC).", "Together these used 7.3 vCPU-hours.", "These runs were for 3 cuts of its faces together."]}}